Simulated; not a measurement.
{"formula": "BaLuFe4O7", "space_group": "P2_1", "property": "band gap and magnetic moments under pressure", "method": {"name": "r²SCAN+U (U = 2.5 eV on Fe), from cells of slightly less and more volume with the shape and atoms relaxed, at 0 K", "program": "dft", "known_error": "In our tests of r²SCAN on nine mostly stiff crystals without moments, the gap's dE/d ln V was on average 1.0 eV from the measured one and its dE/dP 7 meV per GPa, though a soft crystal's error per GPa can be many times that, and those tests say nothing of a magnet's slopes."}, "notes": ["The remaining notes are on the crystal's structure and ground state.", "In our tests on oxides, the gap in r²SCAN with a U missed measured ones by 0.5 eV on average, and was about as often too wide as too narrow.", "r²SCAN+U can choose the wrong magnetic order, or give one to a crystal that really has none.", "With a U, an order of the d orbitals can distort a crystal far more than it really does."], "caution": "Some of these results are doubtful; see the notes after them.", "structure": {"cell": {"a": 6.248, "b": 9.087, "c": 6.257, "beta": 90.95}, "sites": [["Ba", "2a", 0.2313, 0, 0.2643], ["Lu", "2a", 0.2455, 0.7475, 0.7504], ["Fe", "2a", 0.0081, 0.1267, 0.7673], ["Fe", "2a", 0.2478, 0.3734, 0.4973], ["Fe", "2a", 0.2835, 0.3696, 0.9739], ["Fe", "2a", 0.4957, 0.1285, 0.7349], ["O", "2a", 0.0294, 0.7577, 0.4629], ["O", "2a", 0.0419, 0.2241, 0.0353], ["O", "2a", 0.2203, 0.5062, 0.742], ["O", "2a", 0.2377, 0.5046, 0.234], ["O", "2a", 0.2432, 0.9975, 0.7221], ["O", "2a", 0.438, 0.7784, 0.0482], ["O", "2a", 0.4641, 0.2243, 0.4385]], "relaxed_in": "r²SCAN+U (U = 2.5 eV on Fe)", "starting_structure": "a calculated one from the Materials Project"}, "values": {"gap_slope_with_pressure_meV_per_GPa": -14.4, "gap_slope_with_log_volume_eV": 1.71, "least_direct_gap_slope_with_log_volume_eV": null, "log_moment_slope_with_log_volume": 0.12, "hydrostatic_bulk_modulus_GPa": 119}, "ground_state": {"method": "r²SCAN+U", "program": "dft", "energy_above_hull_meV_per_atom": 33, "band_gap_eV": 1.67, "magnetic_order": "ferrimagnetic", "kind_of_order_is_decided_in_this_method": false}, "notes_on_the_results": {"notes": ["With 2% less and more volume (steps of 0.02 in ln V), and the shape and atoms relaxed, in the same magnetic order, the pressure changes by +2.47 and −2.27 GPa, which is a bulk modulus of 119 GPa. Each 1% of volume changes a by 0.46%, b by 0.15% and c by 0.39%, and the angles too.", "The r²SCAN+U gap changes by −36 meV when squeezed and by +33 meV when stretched, so dE/d ln V is 1.71 eV and dE/dP is −14.4 meV per GPa.", "The least direct gap changes by −25 meV when squeezed and by −9 meV when stretched. Those make no single slope. The squeezed side alone gives a dE/d ln V of 1.24 eV and the stretched side −0.46, and neither counts as a result.", "The integral of the spin density's size, which is 1.24 μB per atom, changes by −0.24% when squeezed and by +0.23% when stretched, so d ln m/d ln V is 0.12. The net moment doesn't change.", "The remaining notes are on the crystal's structure and ground state.", "The crystal's relaxation began in space group I-4 with 13 atoms in the primitive cell, and didn't keep that symmetry.", "The lowest calculated mixture of competing phases rests on the fitted energy of Fe, with which that metal's compounds are usually off by 0.1 eV for each of its atoms, and seldom by over 0.3. Alloys and other metal-rich compounds of Fe are left out in r²SCAN+U, and one of them might lower the mixture.", "The magnetic order is undecided, since the runs disagree on how the lowest states rank.", "Against the structure on which the magnetic orders were first compared, the lowest one's relaxation strains the crystal by up to 2.7% and shifts atoms by up to 0.19 Å."]}, "run_times": {"this_property": ["r²SCAN+U relaxation in a fixed cell, 7 runs (26 atoms, 100 k-points, spin-polarised): from 3.3 min (5 steps) to 8.8 min (9 steps) on 16 vCPUs (AMD EPYC), summing to 37 min.", "r²SCAN+U single point with band energies, 3 runs (26 atoms, 100 k-points, bands at 58 k-points, spin-polarised): 83 s to 1.9 min each on 16 vCPUs (AMD EPYC), summing to 5.1 min.", "Together these used 11 vCPU-hours."]}}